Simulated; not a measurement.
{"formula": "YSbS3", "space_group": "P2_1/m", "property": "point defect", "of": {"defect": "interstitial S"}, "method": {"name": "r²SCAN+rVV10 supercell at one k-point, searched from several starting structures in PBEsol, corrected for its size, and set against HSE06's band edges", "program": "VASP 6.6.1, with our DFT code for the band edges and the permittivity, and pydefect 0.10.1 for the correction"}, "notes": ["Charges from 0 to −2 were calculated, in a supercell of 50 atoms whose images lie 11.0 Å apart. There, at one mean-value k-point, away from Γ, VASP relaxed nine defect structures with PBEsol, and then, with r²SCAN+rVV10, the best at each charge that the defect held. A relaxation stops, often at its first step in the second functional, once it is predicted to gain under 4 meV more in the first or 8 meV in the second, and that gain is counted. One that runs out of steps may have up to 50 meV left. The size correction (after Kumagai and Oba) uses a static permittivity of 14 to 41 by axis.", "Only its likeliest places were calculated, so a lower one may have been missed. Only the nearest neighbours are listed, so longer bonds may be left out.", "The remaining notes are on the crystal's structure and ground state.", "Without spin–orbit coupling, a narrow gap in r²SCAN+rVV10 of a compound of Sb, Te, Hg or Tl can be too wide as well as too narrow."], "caution": "Some of these results are doubtful; see the notes after them.", "values": {"host_band_gap_eV": 1.38, "stable_charges": [0, -2], "further_charges_may_be_stable": true, "transition_levels": [{"charges": "0/-2", "above_valence_band_eV": 0.56, "below_conduction_band_eV": 0.83}], "formation_energy_with_fermi_level_at_valence_band_top_eV": {"0": 1.81, "-2": 2.92}, "formation_energy_with_fermi_level_in_mid_gap_eV": 1.54, "growth_for_these_energies": {"favours_the_defect": "most", "chemical_potentials_from_elements_at_0_K_eV": {"S": -0.09}, "in_equilibrium_with": ["the phases into which the crystal would decompose, in its place", "solid Y₂S₃ from the Materials Project", "solid YS₂ (structure by analogy)"]}, "opposite_growth": {"chemical_potentials_from_elements_at_0_K_eV": {"S": -0.53}, "in_equilibrium_with": ["the phases into which the crystal would decompose, in its place", "elemental Sb", "solid Sb₂S₃ from the Materials Project"], "adds_to_formation_energy_eV": 0.45}}, "structure": {"cell": {"a": 7.529, "b": 3.992, "c": 7.664, "beta": 94.54}, "sites": [["Y", "2e", 0.0853, 0.25, 0.241], ["Sb", "2e", 0.4096, 0.25, 0.8234], ["S", "2e", 0.1298, 0.25, 0.6258], ["S", "2e", 0.462, 0.25, 0.3345], ["S", "2e", 0.8115, 0.25, 0.9727]], "relaxed_in": "r²SCAN+rVV10", "starting_structure": "a calculated one from the Alexandria database"}, "ground_state": {"method": "r²SCAN+rVV10", "program": "our DFT code", "energy_above_hull_meV_per_atom": 32, "magnetic_order": "none"}, "notes_on_the_results": {"notes": ["Aligned by the mean electrostatic potential, HSE06's valence-band top lies 0.24 eV below r²SCAN+rVV10's, and its conduction-band bottom 0.18 eV above r²SCAN+rVV10's, whose gap is 0.96 eV with the supercell's settings. These values leave out spin–orbit coupling, which narrows the ground state's gap by 0.02 eV. Unless it is said below, a deep level stays put while those edges move, so its depth changes by that edge's shift.", "The level (0/−2) takes more than one electron at once, but there the charge −1 lies 0.03 eV higher with its hole self-trapped (and its self-interaction taken out), so near that a negative U isn't shown.", "At a charge of −2, it has 1 Sb at 2.45 Å, 2 Y at 2.64 Å and 3 S at 2.82 to 2.98 Å. At a charge of 0, it has 1 S at 2.04 Å, and one S atom has moved 0.9 Å away from it.", "These energies put the crystal 32 meV per atom above its competing phases of other formulas, so it is taken as level with them, which narrows the chemical potentials' range or fixes them. From its element at 0 K, whatever else that would form, it costs 0.08 eV less.", "The following capture's numbers are only for information, and aren't settled, since one of its two states is never stable. At a charge of −1 the defect can capture an electron from the conduction-band bottom, which frees 0.86 eV. The atoms then move, by 2.9 amu^½ Å in mass-weighted distance, and give 0.58 eV to phonons, so the emission peaks at 0.28 eV. Of that relaxation, 0.13 eV is the correction for the cell's size, mostly for the ions' polarisation beyond it. The motion and its forces are only those within the cell. By the forces that set off that motion, the phonons' mean energy is 32 meV, and so the Huang–Rhys factor is 18. That makes the band 0.32 eV wide at half its height in the cold, and 0.43 eV at 300 K. The two states' parabolas cross 0.03 eV up, which is the classical barrier to capture without light. Any error in HSE06's gap passes into these energies. This capture is at the level (−1/−2), 0.52 eV above the valence-band top and 0.86 eV below the conduction-band bottom. That isn't among the levels above, since the state at a charge of −1 misses being stable by 0.03 eV where it comes nearest. In that state the hole traps itself. It is shared by two S, which close from 2.98 to 2.67 Å and hold 33% and 28% of its orbital.", "No run was made at a positive charge, since the search stops where PBEsol shows no level of the defect's own for more holes, so such a state isn't ruled out.", "With the Fermi level at the valence-band top, the formation energy is 2.40 eV at a charge of −1. By these runs that charge is never stable.", "The remaining notes are on the crystal's structure and ground state.", "The crystal's relaxation moved far from the starting structure.", "The crystal's strongest bonds, judged by their lengths, formed layers before its relaxation, and now form a three-dimensional network."], "on_the_method": {"known_error": "This sort of defect wasn't checked systematically, but donors' levels deeper than 0.1 eV were 0.4 eV from measured ones on average, and anion vacancies' 0.6 eV; formation energies were 0.5 eV off for Schottky and Frenkel pairs, nearly all in halides, and a like calculation of neutral oxygen vacancies was 0.8 eV off."}}, "run_times": {"this_property": ["Our DFT code, r²SCAN single point, 2 runs (10 atoms): 9 s (40 k-points) and 15 s (168 k-points) on 4 vCPUs (AMD EPYC).", "Our DFT code, r²SCAN single point with band energies (10 atoms, 40 k-points, bands at 93 k-points): 6 s on 16 vCPUs (AMD EPYC).", "Our DFT code, r²SCAN single point with band energies (10 atoms, 40 k-points, bands at 11 k-points): 7 s on 4 vCPUs (AMD EPYC).", "Our DFT code, HSE06 single point with band energies (10 atoms, 72 k-points, bands at 1 k-point): 77 s on 16 vCPUs (Intel Xeon).", "Our DFT code, r²SCAN single point with band energies (10 atoms, 96 k-points, bands at 4 k-points): 10 s on 4 vCPUs (Intel Xeon).", "Our DFT code, r²SCAN DFPT Γ-point phonons, permittivity and Born charges with their ground state (10 atoms, 90 k-points, further k-points of its own for the field's response): 66 s on 16 vCPUs (Intel Xeon).", "pydefect, finite-size charge corrections, 15 runs: 2 to 6 s each on 4 vCPUs, summing to 39 s.", "Its runs, timed or not, include those on the perfect crystal, and any on an element, but not those behind its hull of competing phases."]}}